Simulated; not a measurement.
{"material": "amorphous Zn₇₅Sn₁₆Ge₉ oxide", "nominal_atomic_percent": {"Ge": 4.0, "O": 55.56, "Sn": 7.11, "Zn": 33.33}, "how_its_cells_were_made": "The learned potential PET-MAD-S 1.6 cooled 6 melts of about 99 atoms (starting temperature 2400 to 2600 K) at 53 to 58 K/ps, with its pressure corrected to DFT's, to 45% of their starting temperature, and then to 300 K in a few ps. VASP, in r²SCAN+rVV10 without spin, then relaxed each glass's atoms and volume at 0 K. Springs kept the hot anions from pairing. So fast a quench leaves more disorder than a real glass has, and the composition may really crystallise or unmix.", "cell": "Number 4 of 6. One cell's values scatter about the glass's.", "atoms_in_the_cell": {"Ge": 4, "O": 55, "Sn": 7, "Zn": 33}, "structure": {"method": "A learned potential's quench, last relaxed in r²SCAN+rVV10 by our DFT code.", "cubic_cell_side_angstrom": 10.579, "positions_angstrom": {"Ge": [[0.07, 1.28, 0.21], [9.2, 4.77, 3.03], [4.74, 6.75, 6.43], [3.91, 4.33, 3.25]], "O": [[7.62, 3.89, 8.57], [5.21, 8.4, 7.09], [10.33, 6.05, 2.31], [9.89, 2.47, 9.72], [4.13, 1.8, 1.5], [4.47, 7.75, 10.49], [2.74, 5.21, 10.08], [5.32, 5.97, 8.14], [0.32, 4.24, 6.77], [1.2, 7.65, 0.14], [8.32, 3.54, 4.14], [7.15, 5.66, 0.23], [4.66, 7.47, 4.74], [3.03, 6.54, 6.87], [2.49, 3.96, 2.25], [2.1, 2.5, 9.32], [2.47, 7.03, 2.55], [6.26, 2.43, 6.22], [9.91, 8.96, 2.94], [9.82, 5.38, 9.74], [2.64, 9.31, 5.22], [3.57, 9.75, 2.27], [6.74, 8.66, 9.23], [0.94, 1.11, 7.25], [5.01, 5.35, 2.38], [4.79, 3.38, 10.05], [8.82, 8.15, 0.31], [7.93, 9.91, 6.28], [7.88, 5.96, 3.16], [2.92, 5.01, 4.55], [7.93, 0.77, 3.52], [0.54, 6.68, 5.14], [9.23, 3.65, 1.64], [2.53, 9.27, 8.24], [0.14, 1.33, 4.34], [5.45, 0.15, 4.48], [0.48, 7.2, 8.11], [9.5, 9.83, 8.87], [2.85, 1.72, 4.48], [8.35, 6.84, 7.42], [4.09, 0.24, 9.83], [1.22, 0.09, 10.11], [0.17, 4.12, 3.9], [0.19, 9.34, 6.09], [1.16, 1.62, 1.54], [9.24, 0.49, 0.95], [6.12, 5.65, 5.73], [6.99, 0.94, 9.27], [5.01, 3.22, 4.08], [6.41, 10.44, 1.03], [3.98, 0.73, 7.01], [6.96, 2.84, 0.84], [8.91, 1.85, 6.67], [3.51, 3.66, 7.03], [6.41, 8.15, 2.49]], "Sn": [[9.67, 0.06, 7.06], [2.57, 0.72, 8.48], [8.52, 4.03, 10.34], [1.33, 5.75, 3.51], [5.54, 1.52, 0.03], [7.95, 9.95, 10.25], [4.26, 2.3, 5.84]], "Zn": [[6.67, 3.96, 4.96], [4.47, 9.68, 5.81], [0.53, 2.97, 8.2], [2.71, 0.32, 0.96], [7.36, 2.16, 7.85], [2.94, 6.85, 0.66], [1.55, 0.33, 5.31], [1.35, 2.52, 3.26], [5.05, 8.94, 1.28], [9.17, 7.16, 9.2], [7.93, 2.28, 2.4], [4.17, 0.86, 3.2], [10.11, 6.09, 6.8], [9.78, 0.25, 3.04], [2.86, 3.34, 0.36], [7.09, 5.34, 7.49], [7.22, 8.51, 7.32], [6.06, 6.61, 3.72], [4.02, 4.57, 8.68], [1.07, 5.94, 9.55], [5.72, 4.45, 0.83], [3.24, 8.37, 3.66], [2.14, 4.87, 6.41], [0.85, 8.86, 9.27], [1.82, 8.14, 6.7], [6.75, 9.92, 3.08], [6.05, 6.88, 9.72], [9.92, 2.92, 5.36], [4.42, 8.96, 8.9], [10.26, 8.3, 4.6], [7.79, 7.08, 1.56], [7.18, 0.87, 5.34], [10.52, 7.92, 1.49]]}}, "density": {"method": "The volume that VASP's r²SCAN+rVV10 gave after the learned potential's quench.", "known_error": "It was 4% from the measured density (root mean square) in 45 oxide glasses and dense films.", "g_per_cm3": 5.83}, "thermal_conductivity": {"method": "Calculated by the harmonic theory of Allen and Feldman, in r²SCAN+rVV10 without spin, by our plane-wave PAW DFT code. That relaxed the cell's atoms again at its volume, to 0.003 eV/Å, and found its force constants by perturbation theory, at 500 eV and Γ. They were interpolated to 4×4×4 wavevectors, with the long-ranged forces of the Born charges. A mode's diffusivity sums its couplings to the others by the heat flux, and we gave that sum's delta function a Gaussian's standard deviation of 0.97 meV, which is four spacings of the lower half of the modes. The modes have Bose–Einstein statistics, and the structure is frozen at every temperature. Anharmonicity, the long free paths of sound waves, any electrons' heat and a film's interfaces are left out.", "known_error": "It usually reads low, and it failed its check on films. For about 55 bulk oxide glasses at room temperature, it gave a median 0.8 of the measured value, and 0.65 to 1.1 for eight in ten. About a quarter of those were measured as diffusivities, which we multiplied by our own heat capacities. For 19 oxide and nitride films the median was 0.8 too, but that range was 0.5 to 1.6, and it predicted the changes between one laboratory's films no better than assuming none. In–Zn and In–Ga–Zn oxides read 0.45 to 0.75, and no oxide of Hf or Zr could be checked. Other temperatures are nearly unchecked, and the cold values can be much lower still, as Si₃N₄'s was at 100 K.", "at_300_k_w_per_m_k": 0.83, "along_x_y_and_z_at_300_k_w_per_m_k": [0.847, 0.826, 0.819], "by_temperature_w_per_m_k": {"100 K": 0.495, "150 K": 0.635, "200 K": 0.726, "250 K": 0.788, "300 K": 0.83, "400 K": 0.882, "500 K": 0.91, "600 K": 0.926}}, "dielectric_response": {"method": "Perturbation theory in r²SCAN+rVV10 by our DFT code, on a shifted 2×2×2 mesh, with the ions' part from the harmonic modes at Γ. One soft mode can dominate that part in a cell.", "known_error": "These weren't themselves checked against measurements. In 356 oxide cells both constants were a median 2% above those of a method in VASP, whose static constant erred by about 25% against measured oxides. That one was 1.6 to 1.8 times too high for five of nine films with much La or Zr, and only 0.4 to 0.6 of the four highest measured constants, those of Nb₂O₅, SrTa₂O₆, LaLuO₃ and a bismuth borate.", "electronic_dielectric_constant": 4.13, "static_dielectric_constant": 14.2, "mean_born_charges_e": {"Ge": 3.47, "O": -2.04, "Sn": 3.94, "Zn": 2.15}}, "run_times": ["r²SCAN+rVV10 relaxation, perturbation theory with a field and Allen–Feldman sums in our DFT code (99 atoms): 586 s on 16 vCPUs (AMD EPYC)."]}